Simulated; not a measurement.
{"title": "The residual resistivity of amorphous Ta36Ti24N40", "composition, at.%": {"Ta": 35.7, "Ti": 24.3, "N": 40.0}, "series": ["The residual resistivity of amorphous Ta–Ti–N with Ta:Ti about 3:2", "The residual resistivity of amorphous Ta–Ti–N with about 40 at.% N"], "method": "The Kubo–Greenwood formula, summed by our own script on the levels and velocities of plane-wave PAW DFT in VASP 6.6.1, in r²SCAN, PBEsol and LDA, all on structures that PBEsol relaxed at 520 eV on 2×2×2 k-points. Each method has one self-consistent run on each cell, on 8 other inequivalent k-points, at 400 eV, with a Gaussian smearing of 0.1 eV and the PBE PAW datasets N, Ti_pv and Ta. The runs have no spin, and no moments were tried. A periodic cell conducts perfectly by itself, so each one's conductivity, as a mean over directions, was summed with an added scattering rate η of 0.1 to 0.5 eV (a Lorentzian's half width), and fitted to 1/(ρ + aη) + cη. The result is the cells' mean ρ, and the extrapolation is our own. The atoms are at rest, so it leaves out phonons, as well as grain boundaries, surfaces, spin–orbit coupling and localisation beyond the cell.", "structures found by": "Three glasses of 140 atoms in a cube were quenched on the learned potential PET-MAD-XS, which has no spin, with every mass set to 40 u. Each random packing was held at 4200 K for 4 ps, cooled to 1260 K at a fixed volume, in 20 ps, and then further at zero pressure. The learned potential PET-MAD relaxed its atoms, and PBEsol then relaxed those and its volume. That is a far faster quench than any real one, and a deposited film may be less dense, differently ordered, partly crystalline or of several phases.", "our tests": "We haven't tested the size of the glass's cell, or the speed of its quench.", "lab check": "This method missed its lab check on glasses. r²SCAN (or PBEsol, for one with moments) was off by a factor of 1.5 on average, where our limit for passing is 1.35, against the measured resistivities of 14 amorphous alloys of transition metals with Si, Al or N. It was too low for 12 of them, and sevenfold too low for the richest in Si. It also put two of Ti with Si in the wrong order, among three pairs that differ only in composition. All were of two elements, only one had N, and none had Cu, Ru, Rh, Ir, B, C, O or two transition metals.", "doubts": ["Some of these results are doubtful; see the notes after them."], "results": {"r²SCAN": {"the residual resistivity, in µΩ·cm": 237, "the same from each cell alone, µΩ·cm": [231, 246, 232], "the same from η of 0.2 to 0.6 eV, µΩ·cm": 232, "states at the Fermi level, per eV and atom": 0.42}, "PBEsol": {"the residual resistivity, in µΩ·cm": 220, "the same from each cell alone, µΩ·cm": [213, 232, 214], "the same from η of 0.2 to 0.6 eV, µΩ·cm": 216, "states at the Fermi level, per eV and atom": 0.46}, "LDA": {"the residual resistivity, in µΩ·cm": 216, "the same from each cell alone, µΩ·cm": [210, 228, 210], "the same from η of 0.2 to 0.6 eV, µΩ·cm": 212, "states at the Fermi level, per eV and atom": 0.47}}, "the methods' range, as % of their mean": 9, "each element's rough share of the states at the Fermi level within the atoms' spheres, in r²SCAN, %": {"Ta": 53, "Ti": 40, "N": 7}, "the relaxed cells, in PBEsol": {"density, g/cm³": 10.8, "shortest and typical distance from an atom of the first element to the nearest of the second, Å": {"Ti–Ti": [2.57, 2.82], "Ti–Ta": [2.56, 2.81], "Ti–N": [1.88, 2.0], "Ta–Ta": [2.59, 2.79], "Ta–N": [1.96, 2.07], "N–N": [2.45, 2.7]}}, "the first cell": {"vectors, Å": [[12.091, 0.0, 0.0], [0.0, 12.091, 0.0], [0.0, 0.0, 12.091]], "atoms, Å": [["N", 10.31, 6.3, 0.37], ["N", 11.77, 12.08, 8.98], ["N", 10.75, 9.38, 3.02], ["N", 2.09, 7.44, 6.95], ["N", 3.03, 11.63, 10.61], ["N", 0.26, 3.43, 9.75], ["N", 6.81, 7.25, 5.18], ["N", 5.83, 2.34, 6.92], ["N", 2.38, 0.91, 3.44], ["N", 7.0, 10.83, 5.93], ["N", 10.97, 9.74, 6.18], ["N", 4.55, 2.61, 9.74], ["N", 0.78, 6.11, 11.24], ["N", 6.43, 7.76, 7.82], ["N", 1.31, 6.16, 3.0], ["N", 9.96, 4.72, 4.17], ["N", 4.54, 6.92, 10.03], ["N", 4.95, 5.83, 1.85], ["N", 1.15, 1.87, 11.97], ["N", 3.63, 9.31, 5.79], ["N", 4.9, 9.43, 0.07], ["N", 11.47, 11.96, 11.9], ["N", 7.53, 8.46, 2.81], ["N", 2.38, 8.57, 10.86], ["N", 2.47, 1.19, 8.3], ["N", 8.27, 8.31, 10.98], ["N", 4.76, 6.04, 6.82], ["N", 10.25, 7.2, 6.89], ["N", 0.35, 7.64, 4.92], ["N", 7.6, 1.1, 11.7], ["N", 6.32, 3.7, 3.52], ["N", 1.42, 9.98, 4.2], ["N", 11.56, 4.07, 0.74], ["N", 6.64, 5.12, 9.13], ["N", 3.07, 0.12, 1.2], ["N", 0.01, 0.24, 5.65], ["N", 1.2, 9.91, 1.11], ["N", 7.84, 4.7, 5.51], ["N", 11.7, 4.71, 7.2], ["N", 6.13, 3.57, 0.62], ["N", 7.9, 11.28, 8.33], ["N", 1.64, 10.28, 7.59], ["N", 3.03, 4.59, 5.25], ["N", 8.65, 2.91, 8.54], ["N", 9.74, 2.75, 2.31], ["N", 3.0, 4.55, 8.23], ["N", 6.19, 0.91, 3.21], ["N", 3.0, 4.34, 11.01], ["N", 10.82, 9.11, 0.04], ["N", 3.51, 3.43, 2.48], ["N", 4.06, 10.61, 3.31], ["N", 1.01, 2.79, 5.16], ["N", 11.78, 8.36, 9.88], ["N", 8.46, 4.71, 0.61], ["N", 4.03, 6.88, 4.15], ["N", 10.44, 5.82, 9.7], ["Ti", 4.28, 0.34, 2.89], ["Ti", 5.28, 7.09, 0.18], ["Ti", 1.16, 3.94, 11.56], ["Ti", 1.49, 11.85, 11.96], ["Ti", 2.21, 6.46, 4.86], ["Ti", 10.1, 7.55, 10.84], ["Ti", 1.61, 4.18, 6.61], ["Ti", 10.43, 8.28, 4.96], ["Ti", 4.6, 4.78, 9.84], ["Ti", 3.41, 8.89, 3.9], ["Ti", 2.53, 3.0, 9.26], ["Ti", 1.47, 9.1, 5.94], ["Ti", 9.68, 5.4, 6.32], ["Ti", 6.66, 7.15, 9.67], ["Ti", 6.85, 4.95, 1.98], ["Ti", 4.2, 8.88, 10.16], ["Ti", 10.81, 8.63, 8.05], ["Ti", 11.88, 11.09, 7.24], ["Ti", 10.16, 4.59, 11.38], ["Ti", 0.6, 8.34, 11.76], ["Ti", 5.1, 7.81, 6.08], ["Ti", 3.33, 6.52, 8.11], ["Ti", 5.8, 2.16, 11.31], ["Ti", 1.71, 11.63, 9.15], ["Ti", 4.12, 4.39, 0.64], ["Ti", 6.74, 5.65, 6.96], ["Ti", 2.73, 6.47, 11.11], ["Ti", 11.43, 10.57, 1.33], ["Ti", 7.3, 9.2, 4.71], ["Ti", 6.5, 3.02, 8.79], ["Ti", 0.7, 8.45, 3.0], ["Ti", 6.68, 0.4, 7.13], ["Ti", 5.44, 2.5, 2.12], ["Ti", 6.42, 9.76, 7.83], ["Ta", 9.71, 0.3, 8.57], ["Ta", 8.28, 7.78, 6.89], ["Ta", 5.78, 2.15, 4.84], ["Ta", 8.69, 10.15, 2.35], ["Ta", 4.45, 4.03, 6.79], ["Ta", 8.7, 9.7, 9.49], ["Ta", 7.66, 12.07, 4.32], ["Ta", 11.41, 10.83, 4.35], ["Ta", 8.18, 2.65, 0.91], ["Ta", 1.02, 1.53, 6.87], ["Ta", 10.47, 7.84, 1.69], ["Ta", 2.96, 2.54, 4.52], ["Ta", 0.27, 5.48, 9.38], ["Ta", 6.92, 0.13, 1.39], ["Ta", 8.86, 2.23, 10.41], ["Ta", 9.93, 4.79, 1.98], ["Ta", 11.8, 1.48, 10.4], ["Ta", 0.36, 5.95, 1.18], ["Ta", 4.5, 4.72, 3.79], ["Ta", 5.73, 9.75, 2.2], ["Ta", 4.35, 0.63, 9.43], ["Ta", 4.5, 11.56, 12.05], ["Ta", 9.72, 0.78, 2.79], ["Ta", 9.01, 10.57, 6.56], ["Ta", 10.08, 1.07, 5.74], ["Ta", 8.32, 6.25, 4.16], ["Ta", 5.04, 10.84, 5.27], ["Ta", 11.42, 2.05, 1.09], ["Ta", 11.24, 3.52, 5.32], ["Ta", 3.7, 10.24, 7.56], ["Ta", 8.75, 4.98, 8.97], ["Ta", 0.16, 6.61, 6.74], ["Ta", 3.06, 6.7, 2.1], ["Ta", 8.09, 2.92, 6.59], ["Ta", 5.83, 7.25, 3.19], ["Ta", 7.01, 11.98, 10.12], ["Ta", 2.33, 2.0, 1.57], ["Ta", 11.26, 10.4, 10.35], ["Ta", 11.57, 5.99, 3.93], ["Ta", 1.45, 8.53, 8.89], ["Ta", 8.38, 3.31, 3.86], ["Ta", 1.91, 11.13, 2.68], ["Ta", 3.02, 9.0, 0.75], ["Ta", 7.86, 7.55, 0.91], ["Ta", 3.92, 1.05, 6.77], ["Ta", 6.89, 9.7, 11.66], ["Ta", 0.36, 1.28, 3.77], ["Ta", 10.81, 3.11, 8.15], ["Ta", 7.1, 4.73, 11.22], ["Ta", 9.38, 11.99, 11.95]]}, "notes_on_the_results": {"doubts": ["A glass has some crystalline order, by its bonds' orientations or its Bragg peaks."]}, "run_times": ["melting and quenching, on the learned potential PET-MAD-XS, 3 runs (140 atoms): 1,348 to 1,390 s each on 4 vCPUs (AMD EPYC).", "relaxations with the learned potential PET-MAD, and not DFT, 3 runs (140 atoms): 34 to 95 s each on 4 vCPUs (AMD EPYC).", "PBEsol relaxation, in VASP, 6 runs (140 atoms): 273 to 4,412 s each on 32 vCPUs (AMD EPYC, Intel Xeon).", "r²SCAN single point with optical matrix elements, in VASP, 3 runs (140 atoms): 858 to 1,082 s each on 32 vCPUs (AMD EPYC).", "PBEsol single point with optical matrix elements, in VASP, 3 runs (140 atoms): 509 to 1,088 s each on 32 vCPUs (AMD EPYC).", "LDA single point with optical matrix elements, in VASP, 3 runs (140 atoms): 632 to 996 s each on 32 vCPUs (AMD EPYC)."]}